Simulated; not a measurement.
{"formula": "Sc3InB4", "space_group": "Pmmm", "property": "electric field gradients and quadrupole couplings", "method": {"name": "r²SCAN", "program": "dft", "known_error": "In our tests on 74 crystals, 83 quadrupole couplings of various elements lay typically 10% from the measured ones, and within 25% four times in five, though small ones can be far off."}, "notes": ["The gradients are for atoms at rest. Vzz is the tensor's principal value of largest size. A coupling is the size of eQVzz/h, for the isotope's tabulated quadrupole moment Q (Stone, IAEA, INDC(NDS)-0833, 2021). A site's number counts its element's sites in the structure's order.", "Spin–orbit coupling is left out, which can move the gradients at and beside In. In our tests it moved some heavy elements' by next to nothing, and Bi's in Bi₂Se₃ by over half."], "caution": "Some of these results are doubtful; see the notes after them.", "values": {"sites": {"Sc1": {"Vzz_1e21_V_per_m2": -0.98, "asymmetry": 0.44, "isotope": "45Sc", "quadrupole_coupling_size_MHz": 5.24, "highest_NQR_line_MHz": 1.1}, "Sc2": {"Vzz_1e21_V_per_m2": -1.96, "asymmetry": 0.48, "isotope": "45Sc", "quadrupole_coupling_size_MHz": 10.5, "highest_NQR_line_MHz": 2.19}, "In": {"Vzz_1e21_V_per_m2": 2.98, "asymmetry": 0.51, "Vzz_axis": "along c (towards a neighbouring B)", "isotope": "115In", "quadrupole_coupling_size_MHz": 55.7, "highest_NQR_line_MHz": 9.08}, "B1": {"Vzz_1e21_V_per_m2": 0.86, "asymmetry": 0.58, "isotope": "11B", "quadrupole_coupling_size_MHz": 0.848, "highest_NQR_line_MHz": 0.448}, "B2": {"Vzz_1e21_V_per_m2": 0.43, "asymmetry": 0.84, "isotope": "11B", "quadrupole_coupling_size_MHz": 0.425, "highest_NQR_line_MHz": 0.236}}}, "structure": {"cell": {"a": 3.17, "b": 3.57, "c": 9.108}, "sites": [["Sc", "1a", 0, 0, 0], ["Sc", "2s", 0.5, 0, 0.2936], ["In", "1g", 0, 0.5, 0.5], ["B", "2r", 0, 0.5, 0.1915], ["B", "2t", 0.5, 0.5, 0.1005]], "relaxed_in": "r²SCAN", "starting_structure": "a calculated one from the Open Quantum Materials Database"}, "ground_state": {"method": "r²SCAN", "program": "dft", "energy_above_hull_meV_per_atom": 80, "magnetic_order": "none"}, "notes_on_the_results": {"notes": ["By Löwdin's projections, In's p orbital along the axis of Vzz holds 0.71 electrons, and the two across it 0.84 each on average. These counts move charge from anions to cations, so they compare only between sites with like neighbours, and to about 0.03 electron. In our tests an imbalance of under 0.2 electron followed the gradient poorly.", "At Sc1, Sc2, B1 and B2, a coarser mesh of k-points may change the gradient by up to a quarter, or by 0.04 × 10²¹ V/m² where it is small.", "Where the asymmetry is near 1, Vzz's sign and axis say little."]}, "run_times": {"this_property": ["r²SCAN single point with electric field gradients, 2 runs (8 atoms): 7 s (1,800 k-points) and 13 s (3,876 k-points) on 16 vCPUs.", "r²SCAN single point (8 atoms, 864 k-points): 25 s on 4 vCPUs (Intel Xeon).", "Together these used 7.0 vCPU-minutes."]}}